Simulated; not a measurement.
{"formula": "BaGaAlTe4", "space_group": "P4/nbm", "property": "point defect", "of": {"defect": "interstitial H"}, "method": {"name": "HSE06 supercell at one k-point, with the atoms held where r²SCAN+rVV10 left them after a search in PBEsol, and corrected for its size", "program": "VASP 6.6.1, with our DFT code for the band gap and the permittivities, our DFT code for the step to the valence-band top, and pydefect 0.10.1 for the correction", "known_error": "Hydrogen's levels were 0.09 eV from measured ones on average in eight semiconductors. Any check of this hybrid's levels against measurement, here or in the notes, used r²SCAN's step from the supercell's highest filled level to the valence-band top. None was repeated with the hybrid's own step, which is used here. That step is calculated in our DFT code, and is taken to be the same in VASP."}, "notes": ["Charges from +1 to −1 were calculated, in a supercell of 56 atoms whose images lie 13.4 Å apart. There, at one mean-value k-point, away from Γ, VASP relaxed nine defect structures with PBEsol, and then, with r²SCAN+rVV10, the best at each charge that the defect held. A relaxation stops, often at its first step in the second functional, once it is predicted to gain under 4 meV more in the first or 8 meV in the second, and that gain is counted. One that runs out of steps may have up to 50 meV left. The size correction (after Kumagai and Oba) uses a static permittivity of 9.3 to 11.8 by axis.", "Only its likeliest places were calculated, so a lower one may have been missed. Only the nearest neighbours are listed, so longer bonds may be left out.", "The remaining notes are on the crystal's structure and ground state.", "The gap in r²SCAN+rVV10 is typically 20 to 30% too narrow, by our tests.", "With spin–orbit coupling a gap in r²SCAN+rVV10 is usually too narrow, so it needn't be nearer the real one than the gap without."], "structure": {"origin_choice": 2, "cell": {"a": 8.511, "c": 6.724}, "sites": [["Ba", "2a", 0.25, 0.25, 0], ["Ga", "2c", 0.75, 0.25, 0], ["Al", "2d", 0.75, 0.25, 0.5], ["Te", "8m", 0.0812, 0.9188, 0.2525]], "relaxed_in": "r²SCAN+rVV10", "starting_structure": "a calculated one, made by putting other elements into a structure from the Materials Project or the Crystallography Open Database and relaxing it with the learned potential PET-OMat"}, "values": {"host_band_gap_eV": 1.67, "stable_charges": [1, -1], "transition_levels": [{"charges": "+1/-1", "above_valence_band_eV": 1.44, "below_conduction_band_eV": 0.23}]}, "ground_state": {"method": "r²SCAN+rVV10", "program": "our DFT code", "energy_above_hull_meV_per_atom": 0, "magnetic_order": "none"}, "notes_on_the_results": {"notes": ["VASP then ran HSE06 on three of the defect's structures and on the perfect cell, with the atoms held. Those are the states that were stable in r²SCAN or might become so, and the hybrid hasn't tested any other charge. The valence-band top is the perfect cell's highest level, moved by HSE06's own step from its k-point to the true top, and the gap of 1.7 eV is HSE06's by our DFT code. These values leave out spin–orbit coupling, which narrows the ground state's gap by 0.25 eV. The step from the perfect cell's highest filled level to the valence-band top is 0.20 eV, by two HSE06 runs in our DFT code on r²SCAN+rVV10's structures: the perfect supercell at its one k-point, and the crystal's own cell on a k-mesh. Having only one k-point shifts that level, usually downwards through the exact exchange, and counting the step from it cancels that error.", "As the Fermi level rises through the gap, the defect's charge goes from +1 to −1. (+1/−1) lies 1.44 eV above the valence-band top and 0.23 eV below the conduction-band bottom. It takes more than one electron at once (negative U), and there the charge 0 lies 0.19 eV higher by a hydrogen-like estimate.", "Counting from the valence-band top, the study from r²SCAN+rVV10's energies, in the same gap, has (+1/−1) at 1.40 eV.", "At a charge of +1, it has 1 Te at 1.69 Å. At a charge of −1, it has 1 Al at 1.56 Å."]}, "run_times": {"this_property": ["Our DFT code, r²SCAN single point, 2 runs (14 atoms): 13 s (24 k-points) and 21 s (72 k-points) on 4 vCPUs (AMD EPYC).", "Our DFT code, r²SCAN single point with band energies (14 atoms, 24 k-points, bands at 34 k-points): 16 s on 16 vCPUs (AMD EPYC).", "Our DFT code, r²SCAN single point with band energies, 2 runs (14 atoms, 24 k-points): 19 s (bands at 11 k-points) and 19 s (bands at 8 k-points) on 4 vCPUs (AMD EPYC).", "Our DFT code, HSE06 single point with band energies (14 atoms, 36 k-points, bands at 1 k-point): 3.0 min on 16 vCPUs (AMD EPYC).", "Our DFT code, r²SCAN single point with band energies (14 atoms, 54 k-points, bands at 4 k-points): 16 s on 4 vCPUs (AMD EPYC).", "Our DFT code, r²SCAN DFPT Γ-point phonons, permittivity and Born charges with their ground state (14 atoms, 54 k-points, further k-points of its own for the field's response): 78 s on 16 vCPUs (AMD EPYC).", "pydefect, finite-size charge corrections, 11 runs: 2 to 3 s each on 4 vCPUs, summing to 26 s.", "Our DFT code, HSE06 single point of the perfect supercell for the step to the valence-band top (56 atoms, 1 k-point): 42 s on 16 vCPUs (Intel Xeon).", "Our DFT code, HSE06 single point with band edges for the step to the valence-band top (14 atoms, 36 k-points): 47 s on 16 vCPUs (Intel Xeon).", "Its runs, timed or not, include those on the perfect crystal, and the semilocal search for the defect's structures."]}}